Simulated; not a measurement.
{"material": "amorphous SiO₂/largely crystalline HfO₂ with an oxide layer of 50% Ca and 50% Sm", "family": "dipole layers between amorphous silica and largely crystalline hafnia", "design": {"dopant": "Sm", "codopant": "Ca", "share": 50}, "added_cations_1e14_per_cm2": {"Ca": 3.63, "Sm": 3.63}, "method": "Learned potentials made this structure. NEP89 quenched the two films, and PET-MAD relaxed them, and then, with every mass set to 25 u, melted the middle of the stack at 5000 K, held it at 3200 K for 4.5 ps, cooled it to 1400 K in 9 ps and then to 100 K, and relaxed it. r²SCAN in our DFT code at 500 eV (PAW, Γ point, dipole correction) then relaxed it for up to 12 steps, towards 0.12 eV/Å. Atoms tagged 0 stayed where the potentials put them, and those tagged 2 moved as one body. The undoped stacks' and crystalline oxides' values were calculated beforehand in our DFT code, with the same PAW files. A threshold shift is the vacuum step of a blank, which is the same stack with a layer of HfO₂, less this stack's. The learned potential is poor for open 4f shells, so it melted Y in place of Sm, and only the DFT relaxation tells the two apart. There Sm is trivalent, with its 4f electrons held in the core, so their levels are left out of the gap.", "check_against_measurements": "This method missed its check: for six elements, differences between mean shifts were 0.32 V off, where 0.25 was allowed and predicting no change gives 0.44. That supports a large change's direction, and not its size. The other quantities are unchecked. No measured shift was compared for Ca. No measured shift was compared for Sm.", "limits": "There is no silicon channel, gate metal or fixed charge, and the layer was put at the interface by hand. The potentials have no explicit long-range electrostatics. PET-MAD's energies favour large dipoles more than r²SCAN's do, so it probably exaggerates differences between layers. The slab's free faces can set its gap. The melt's height is fixed by an assumed volume for each oxide, which the added thickness mostly repeats.", "note": "This is one small glass. Its step scatters from glass to glass by 0.6 to 1.2 V, depending on the layer, so only the mean of many is a prediction. A state's shares are as our DFT code divides it among the atoms, and another division would give other shares.", "caution": "Some of these results are doubtful; see the notes after them.", "zero_of_the_shifts": "The blank only adds HfO₂ to HfO₂, which should shift nothing, yet its vacuum step lies 0.26 ± 0.05 V from that of the stack with no layer, for an unknown cause. So the zero of these shifts is unsure by about that much, and those from the blank were mostly more negative than the measured ones.", "threshold_shift_of_all_cells_V": {"mean": -0.645, "standard_error": 0.078, "cells": 128, "mean_from_the_stack_with_no_layer": -0.38}, "r2SCAN": {"vacuum_step_hafnia_less_silica_eV": -0.59, "slab_gap_eV": 3.901, "highest_filled_state_shares": {"O": 0.95, "Si": 0.04, "Hf": 0.0, "Sm": 0.01, "Ca": 0.0}, "lowest_empty_state_shares": {"O": 0.63, "Si": 0.32, "Hf": 0.01, "Sm": 0.02, "Ca": 0.02}, "threshold_shift_V": -0.639, "largest_force_left_eV_per_angstrom": 0.506, "dopants": {"Ca": {"effective_coordination_number": 4.95, "oxygen_bond_angstrom": 2.372, "share_of_its_oxygens_on_Si": 0.57, "share_of_its_oxygens_on_Hf": 0.48}, "Sm": {"effective_coordination_number": 5.11, "oxygen_bond_angstrom": 2.32, "share_of_its_oxygens_on_Si": 0.53, "share_of_its_oxygens_on_Hf": 0.47}}, "Si_O_Si_bridges": 41, "oxygens_on_one_Si": 13, "O_O_bonds": 0}, "structure_from_the_learned_potentials": {"cell_angstrom": [10.5, 10.5, 29.0], "elements": "O Si O O Si Si O O O O O Si O Si O Si O O Si O O O O Si Si O Si O Si O Si O O O Si Si O O Si O O O Si O Si O Si Si Si O O O Si Si O O O Si O O O O O O O Si O O O O O O O O O Hf Hf O O O O O O O O Hf O O O O O O O Hf O O O O O O Hf Hf O O O O Hf O Hf Hf O O O Hf Hf O O O O Hf O O O Hf O Hf O O O Hf Hf Hf O Hf O Hf O Hf Hf Hf Hf O O Hf Sm O O Sm Ca Sm O O Ca O O O Sm Ca O O O Ca", "tags": "100000110010011000101101101111001010101110010001001100001110001000001010212211122222122112221212211112211111122111121221112122222222221111221111111111111111111111", "positions_angstrom": [[8.409, 9.421, 9.687], [5.124, 1.172, 6.278], [5.323, 3.706, 8.616], [8.865, 1.651, 5.98], [7.66, 2.62, 6.499], [10.136, 1.412, 6.951], [6.75, 6.164, 15.129], [6.343, 9.857, 11.254], [8.237, 4.099, 6.247], [4.528, 6.225, 8.622], [10.361, 8.718, 12.237], [8.641, 9.618, 8.107], [7.549, 8.554, 5.256], [5.225, 0.579, 11.29], [4.92, 0.624, 12.856], [0.167, 6.698, 8.642], [8.772, 8.165, 7.405], [3.753, 8.69, 9.083], [2.835, 9.96, 9.472], [9.89, 0.076, 7.829], [10.409, 2.735, 13.258], [3.76, 0.181, 10.613], [0.75, 8.021, 7.845], [8.968, 8.108, 12.893], [0.873, 8.217, 11.016], [2.434, 0.303, 8.141], [7.231, 8.721, 10.567], [7.967, 7.745, 11.645], [1.014, 3.258, 12.128], [3.362, 4.54, 10.064], [5.025, 7.752, 8.666], [9.002, 6.321, 5.437], [5.928, 1.738, 10.357], [10.246, 2.674, 7.979], [7.784, 2.844, 14.668], [6.013, 2.256, 8.812], [2.5, 3.193, 12.678], [3.163, 4.462, 7.218], [10.127, 3.052, 9.564], [0.74, 4.829, 11.835], [6.425, 3.446, 15.398], [3.552, 1.296, 5.897], [1.809, 5.321, 6.916], [6.364, 6.793, 18.002], [9.44, 5.14, 6.465], [1.423, 5.681, 8.469], [2.34, 0.419, 6.532], [0.179, 3.008, 14.92], [8.935, 7.883, 5.797], [7.305, 10.165, 7.383], [1.432, 9.541, 10.222], [9.142, 6.814, 13.816], [4.047, 4.688, 8.61], [1.264, 8.144, 6.296], [5.156, 1.198, 7.915], [0.493, 4.634, 6.196], [6.258, 7.797, 9.701], [6.354, 4.764, 14.385], [9.004, 3.952, 10.101], [9.471, 5.82, 7.943], [0.996, 1.225, 6.126], [10.416, 8.448, 5.393], [4.243, 5.373, 16.513], [2.024, 6.709, 6.05], [6.22, 2.295, 5.787], [6.49, 9.203, 6.335], [7.465, 2.416, 8.104], [5.609, 8.139, 7.19], [10.397, 7.207, 10.142], [2.268, 9.375, 6.009], [0.656, 2.449, 10.637], [5.518, 10.246, 5.6], [4.377, 5.079, 23.694], [0.885, 5.088, 20.136], [6.861, 10.327, 21.927], [8.336, 3.328, 23.313], [7.739, 6.734, 19.418], [6.296, 8.59, 20.015], [1.496, 3.455, 17.817], [1.611, 3.324, 21.928], [4.379, 8.576, 23.691], [6.858, 3.329, 21.931], [9.584, 3.336, 21.726], [4.379, 1.578, 23.691], [1.176, 10.113, 17.994], [5.746, 5.079, 22.221], [4.337, 10.33, 21.734], [6.073, 1.505, 20.197], [7.626, 4.086, 13.491], [1.612, 6.824, 21.93], [1.937, 1.572, 23.741], [9.631, 1.58, 23.68], [3.327, 1.802, 19.484], [0.498, 5.075, 22.213], [4.056, 1.512, 16.557], [7.191, 8.579, 23.742], [1.936, 5.072, 23.743], [8.448, 1.658, 19.368], [4.079, 8.516, 16.33], [0.906, 1.53, 20.148], [10.402, 8.479, 18.051], [0.501, 8.574, 22.21], [4.333, 6.83, 21.735], [3.339, 4.84, 19.501], [8.819, 8.748, 19.319], [9.848, 8.906, 16.17], [4.942, 1.46, 18.358], [6.236, 5.23, 20.122], [5.297, 8.644, 18.0], [0.501, 1.574, 22.21], [7.192, 1.577, 23.741], [8.318, 9.185, 13.896], [8.924, 6.895, 17.506], [7.574, 10.408, 19.791], [1.936, 3.312, 19.643], [1.937, 8.576, 23.741], [3.97, 7.213, 18.849], [6.86, 6.827, 21.931], [1.614, 10.325, 21.925], [8.252, 7.627, 15.726], [1.997, 9.811, 14.355], [5.204, 8.397, 13.772], [9.63, 5.08, 23.687], [7.398, 3.311, 19.735], [9.632, 8.576, 23.682], [8.337, 6.826, 23.314], [4.332, 3.333, 21.736], [9.584, 6.829, 21.726], [7.19, 5.077, 23.744], [3.082, 3.324, 23.32], [8.338, 10.326, 23.311], [5.749, 1.577, 22.22], [9.587, 10.328, 21.726], [3.084, 10.324, 23.317], [1.1, 6.878, 18.081], [4.92, 5.331, 18.398], [1.299, 8.576, 20.104], [2.218, 6.665, 19.716], [3.083, 6.824, 23.32], [5.75, 8.578, 22.219], [2.166, 10.488, 19.722], [5.869, 3.354, 18.341], [8.555, 4.862, 19.159], [4.566, 6.911, 15.072], [2.627, 10.378, 16.319], [4.979, 5.112, 13.65], [6.757, 8.784, 16.196], [2.994, 5.295, 12.094], [10.359, 4.934, 17.488], [3.258, 8.912, 12.977], [9.132, 3.124, 15.54], [6.394, 10.48, 18.138], [10.32, 10.472, 14.446], [3.844, 10.034, 18.575], [0.865, 4.389, 15.294], [7.754, 1.33, 14.234], [6.335, 10.144, 14.37], [9.05, 5.171, 12.031], [2.198, 7.492, 11.521], [0.965, 1.692, 15.44], [3.041, 6.869, 13.907], [2.861, 3.517, 15.946]]}, "structure_after_r2SCAN": {"cell_angstrom": [10.5, 10.5, 29.0], "elements": "O Si O O Si Si O O O O O Si O Si O Si O O Si O O O O Si Si O Si O Si O Si O O O Si Si O O Si O O O Si O Si O Si Si Si O O O Si Si O O O Si O O O O O O O Si O O O O O O O O O Hf Hf O O O O O O O O Hf O O O O O O O Hf O O O O O O Hf Hf O O O O Hf O Hf Hf O O O Hf Hf O O O O Hf O O O Hf O Hf O O O Hf Hf Hf O Hf O Hf O Hf Hf Hf Hf O O Hf Sm O O Sm Ca Sm O O Ca O O O Sm Ca O O O Ca", "tags": "100000110010011000101101101111001010101110010001001100001110001000001010212211122222122112221212211112211111122111121221112122222222221111221111111111111111111111", "positions_angstrom": [[8.395, 9.455, 9.684], [5.124, 1.172, 6.278], [5.323, 3.706, 8.616], [8.865, 1.651, 5.98], [7.66, 2.62, 6.499], [10.136, 1.412, 6.951], [6.964, 6.174, 14.788], [6.258, 9.871, 11.147], [8.237, 4.099, 6.247], [4.528, 6.225, 8.622], [10.344, 8.846, 12.118], [8.641, 9.618, 8.107], [7.549, 8.554, 5.256], [5.266, 0.674, 11.28], [5.101, 0.845, 12.841], [0.167, 6.698, 8.642], [8.772, 8.165, 7.405], [3.753, 8.69, 9.083], [2.877, 9.99, 9.472], [9.89, 0.076, 7.829], [10.695, 2.365, 13.161], [3.803, 0.231, 10.601], [0.75, 8.021, 7.845], [8.999, 8.194, 12.804], [0.882, 8.206, 11.009], [2.434, 0.303, 8.141], [7.205, 8.749, 10.544], [7.947, 7.788, 11.622], [1.138, 2.936, 11.917], [3.335, 4.49, 10.021], [5.025, 7.752, 8.666], [9.002, 6.321, 5.437], [5.99, 1.801, 10.354], [10.246, 2.674, 7.979], [8.315, 2.95, 14.675], [6.013, 2.256, 8.812], [2.664, 2.798, 12.266], [3.163, 4.462, 7.218], [10.085, 2.984, 9.55], [0.791, 4.512, 11.726], [7.01, 3.555, 15.492], [3.552, 1.296, 5.897], [1.809, 5.321, 6.916], [6.647, 6.786, 17.815], [9.44, 5.14, 6.465], [1.423, 5.681, 8.469], [2.34, 0.419, 6.532], [0.718, 2.942, 14.667], [8.935, 7.883, 5.797], [7.305, 10.165, 7.383], [1.521, 9.51, 10.246], [9.342, 6.878, 13.661], [4.047, 4.688, 8.61], [1.264, 8.144, 6.296], [5.156, 1.198, 7.915], [0.493, 4.634, 6.196], [6.267, 7.781, 9.684], [6.626, 4.65, 14.298], [9.017, 3.953, 10.072], [9.471, 5.82, 7.943], [0.996, 1.225, 6.126], [10.416, 8.448, 5.393], [4.608, 5.45, 16.309], [2.024, 6.709, 6.05], [6.22, 2.295, 5.787], [6.49, 9.203, 6.335], [7.465, 2.416, 8.104], [5.609, 8.139, 7.19], [10.373, 7.206, 10.136], [2.268, 9.375, 6.009], [0.577, 2.191, 10.5], [5.518, 10.246, 5.6], [4.632, 5.103, 23.369], [1.104, 5.109, 19.781], [7.116, 10.352, 21.601], [8.591, 3.352, 22.988], [8.038, 6.719, 19.191], [6.535, 8.649, 19.746], [1.869, 3.604, 17.424], [1.866, 3.349, 21.602], [4.634, 8.601, 23.366], [7.114, 3.353, 21.606], [9.839, 3.36, 21.401], [4.634, 1.602, 23.366], [1.42, 10.138, 17.752], [6.002, 5.103, 21.896], [4.592, 10.354, 21.409], [6.336, 1.503, 19.87], [7.931, 4.01, 13.386], [1.867, 6.848, 21.605], [2.192, 1.597, 23.416], [9.886, 1.604, 23.354], [3.557, 1.854, 18.968], [0.753, 5.099, 21.888], [4.748, 1.28, 16.061], [7.446, 8.603, 23.417], [2.191, 5.096, 23.418], [8.716, 1.672, 19.073], [4.275, 8.537, 16.164], [1.198, 1.579, 19.827], [10.673, 8.499, 17.814], [0.756, 8.598, 21.885], [4.588, 6.854, 21.41], [3.597, 4.876, 19.284], [9.076, 8.737, 19.076], [10.023, 8.966, 15.982], [5.274, 1.445, 18.043], [6.537, 5.221, 19.85], [5.552, 8.642, 17.818], [0.757, 1.598, 21.884], [7.447, 1.601, 23.416], [8.387, 9.23, 13.854], [9.202, 6.886, 17.276], [7.869, 10.416, 19.509], [2.204, 3.357, 19.27], [2.192, 8.6, 23.416], [4.23, 7.225, 18.616], [7.116, 6.852, 21.606], [1.869, 10.349, 21.599], [8.478, 7.656, 15.542], [2.108, 9.751, 14.068], [5.433, 8.649, 13.705], [9.885, 5.104, 23.362], [7.661, 3.312, 19.448], [9.887, 8.6, 23.357], [8.592, 6.85, 22.989], [4.587, 3.357, 21.411], [9.839, 6.853, 21.4], [7.445, 5.102, 23.419], [3.337, 3.348, 22.995], [8.593, 10.35, 22.986], [6.004, 1.601, 21.894], [9.842, 10.352, 21.4], [3.339, 10.348, 22.992], [1.392, 6.919, 17.754], [5.195, 5.353, 18.193], [1.524, 8.595, 19.793], [2.463, 6.684, 19.417], [3.338, 6.848, 22.995], [6.005, 8.602, 21.894], [2.438, 10.532, 19.428], [6.101, 3.367, 18.08], [8.829, 4.858, 18.886], [4.97, 7.077, 14.935], [2.836, 10.444, 16.003], [5.185, 4.612, 13.664], [6.869, 8.623, 16.057], [3.046, 5.085, 12.158], [10.618, 4.98, 17.3], [3.471, 8.889, 12.703], [9.742, 3.426, 15.351], [6.73, 10.475, 17.817], [10.424, 10.537, 14.235], [4.15, 10.078, 18.355], [1.652, 4.224, 14.583], [8.254, 1.374, 14.482], [6.373, 10.493, 14.602], [9.231, 5.223, 11.918], [2.094, 7.353, 11.552], [1.335, 1.632, 15.36], [3.547, 6.825, 13.677], [3.529, 3.578, 15.556]]}, "notes_on_the_results": {"known_limit": "Where our DFT code holds a lanthanide's 4f shell in the core, it uses pslibrary's PAW files with an added f projector. That projector was set by agreement with VASP, so a repeat in VASP isn't wholly independent. "}, "run_times": ["melt and quench of 2 cells with the learned potential PET-MAD, 64 runs (162 atoms): 2,143 to 5,808 s each on 4 vCPUs (AMD EPYC, Intel Xeon).", "r²SCAN relaxation in our DFT code, 128 runs (162 atoms): 126 to 911 s each on 16 vCPUs (AMD EPYC, Intel Xeon).", "HSE06 single point in our DFT code, 4 runs (162 atoms): 661 to 1,191 s each on 16 vCPUs (AMD EPYC, Intel Xeon)."]}